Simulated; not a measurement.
{"material": "amorphous SiO₂/largely crystalline HfO₂ with an oxide layer of 75% Y and 25% Tl", "family": "dipole layers between amorphous silica and largely crystalline hafnia", "design": {"dopant": "Tl", "codopant": "Y", "share": 75}, "added_cations_1e14_per_cm2": {"Tl": 1.81, "Y": 5.44}, "method": "Learned potentials made this structure. NEP89 quenched the two films, and PET-MAD relaxed them, and then, with every mass set to 25 u, melted the middle of the stack at 5000 K, held it at 3200 K for 4.5 ps, cooled it to 1400 K in 9 ps and then to 100 K, and relaxed it. r²SCAN at 500 eV (PAW, Γ point, dipole correction) then relaxed it for up to 12 steps, towards 0.12 eV/Å. Atoms tagged 0 stayed where the potentials put them, and those tagged 2 moved as one body. The undoped stacks' and crystalline oxides' values were calculated beforehand in the DFT code, with the same PAW files. A threshold shift is the vacuum step of a blank, which is the same stack with a layer of HfO₂, less this stack's.", "check_against_measurements": "This method missed its check: for six elements, differences between mean shifts were 0.32 V off, where 0.25 was allowed and predicting no change gives 0.44. That supports a large change's direction, and not its size. The other quantities are unchecked. No measured shift was compared for Tl. Measured with Y alone, in other stacks: −0.14 V for 0.1 nm of its oxide, and −0.22 V for 0.7 nm (Zheng et al., IEEE Transactions on Electron Devices, 2022).", "limits": "There is no silicon channel, gate metal or fixed charge, and the layer was put at the interface by hand. The potentials have no explicit long-range electrostatics. PET-MAD's energies favour large dipoles more than r²SCAN's do, so it probably exaggerates differences between layers. The slab's free faces can set its gap. The melt's height is fixed by an assumed volume for each oxide, which the added thickness mostly repeats.", "note": "This is one small glass. Its step scatters from glass to glass by 0.6 to 1.2 V, depending on the layer, so only the mean of many is a prediction. A state's shares are as the DFT code divides it among the atoms, and another division would give other shares.", "zero_of_the_shifts": "The blank only adds HfO₂ to HfO₂, which should shift nothing, yet its vacuum step lies 0.26 ± 0.05 V from that of the stack with no layer, for an unknown cause. So the zero of these shifts is unsure by about that much, and those from the blank were mostly more negative than the measured ones.", "threshold_shift_of_all_cells_V": {"mean": -0.614, "standard_error": 0.071, "cells": 126, "mean_from_the_stack_with_no_layer": -0.345}, "r2SCAN": {"vacuum_step_hafnia_less_silica_eV": -1.661, "slab_gap_eV": 3.867, "highest_filled_state_shares": {"O": 0.68, "Si": 0.0, "Hf": 0.01, "Y": 0.04, "Tl": 0.27}, "lowest_empty_state_shares": {"O": 0.4, "Si": 0.0, "Hf": 0.6, "Y": 0.0, "Tl": 0.0}, "threshold_shift_V": 0.069, "largest_force_left_eV_per_angstrom": 0.115, "dopants": {"Tl": {"effective_coordination_number": 3.83, "oxygen_bond_angstrom": 2.72, "share_of_its_oxygens_on_Si": 0.4, "share_of_its_oxygens_on_Hf": 0.5}, "Y": {"effective_coordination_number": 4.76, "oxygen_bond_angstrom": 2.229, "share_of_its_oxygens_on_Si": 0.43, "share_of_its_oxygens_on_Hf": 0.52}}, "Si_O_Si_bridges": 43, "oxygens_on_one_Si": 10, "O_O_bonds": 0}, "structure_from_the_learned_potentials": {"cell_angstrom": [10.5, 10.5, 29.0], "elements": "O O O Si O Si O Si O O O Si Si O Si O Si O O Si O O O Si Si O O O Si Si O Si O Si O Si O Si O Si O O Si O Si O O O O Si O O O O O O O O O O Si O Si O Si O O O O O Si O O O O O Hf O Hf Hf Hf Hf O O O O Hf O O Hf O O Hf O O Hf O O Hf O O O Hf O O O O Hf O Hf Hf O O O Hf O Hf O Hf O Hf O O Hf O O O O O O O O O O Hf Hf O Hf O Hf O O Hf O O O Y Y O Y O O O Y O O O O Y Tl Y Tl", "tags": "000101100101110000010110110111000110101010011011010010101100001101010001111121112211212122222212221121112121221222111212111222212112112122122112111111111111111111", "positions_angstrom": [[5.747, 2.725, 7.581], [1.735, 3.892, 5.612], [0.318, 4.396, 7.759], [6.496, 2.834, 9.019], [6.294, 5.914, 7.441], [4.95, 2.4, 11.524], [1.63, 3.812, 10.237], [0.259, 4.372, 6.132], [9.318, 0.576, 5.351], [3.858, 1.166, 14.105], [5.131, 6.697, 5.345], [10.161, 6.811, 11.104], [0.812, 4.891, 9.265], [0.643, 1.839, 11.63], [8.843, 1.992, 6.011], [10.344, 5.91, 5.728], [7.461, 5.685, 8.543], [9.013, 8.357, 5.991], [1.593, 8.544, 7.715], [6.634, 8.071, 10.582], [6.5, 4.325, 5.39], [5.378, 8.814, 9.842], [0.009, 9.825, 12.31], [5.953, 2.95, 5.992], [1.526, 7.778, 9.152], [6.045, 7.725, 12.043], [3.918, 0.04, 8.578], [10.067, 5.409, 10.186], [2.463, 1.999, 14.182], [4.088, 8.926, 8.93], [9.634, 3.344, 5.521], [9.035, 6.769, 6.193], [1.346, 0.962, 8.383], [1.938, 2.777, 11.475], [5.82, 0.94, 11.638], [6.416, 5.857, 5.812], [0.147, 7.942, 9.966], [2.049, 9.017, 6.232], [7.225, 1.464, 9.526], [10.226, 0.905, 8.414], [7.106, 6.744, 9.746], [4.352, 7.884, 7.684], [3.193, 3.701, 6.34], [1.782, 6.173, 8.974], [6.071, 3.653, 14.206], [0.735, 9.336, 5.375], [2.834, 8.449, 9.867], [7.37, 2.739, 18.029], [9.304, 1.963, 7.58], [7.316, 0.576, 10.9], [8.743, 6.346, 7.765], [9.842, 10.011, 7.687], [2.194, 3.193, 13.068], [4.4, 3.028, 5.427], [8.771, 7.109, 11.853], [3.531, 5.275, 6.821], [5.439, 3.175, 10.186], [5.238, 3.356, 12.782], [7.236, 1.981, 5.676], [2.794, 10.474, 6.34], [9.833, 9.723, 6.087], [7.792, 6.409, 5.237], [10.07, 0.617, 11.526], [8.488, 1.055, 11.97], [3.943, 6.858, 6.448], [9.788, 0.652, 9.92], [7.516, 4.09, 8.86], [0.826, 6.713, 12.202], [2.828, 7.73, 5.634], [3.059, 2.506, 7.463], [2.815, 0.906, 7.692], [7.534, 9.478, 10.7], [9.208, 0.422, 19.438], [1.012, 10.286, 17.102], [5.755, 5.637, 19.96], [7.136, 8.104, 17.936], [0.483, 5.684, 23.332], [5.108, 3.841, 15.508], [3.935, 1.436, 19.596], [10.364, 6.693, 16.321], [2.234, 8.348, 22.228], [7.482, 5.684, 23.332], [3.825, 0.159, 17.906], [1.448, 6.675, 15.321], [7.484, 6.937, 21.749], [5.862, 0.371, 19.55], [9.232, 8.348, 22.231], [0.79, 7.789, 17.899], [7.481, 4.213, 21.945], [5.729, 3.097, 22.234], [0.482, 9.463, 21.945], [9.231, 4.536, 23.76], [7.484, 0.432, 23.338], [7.48, 1.686, 21.757], [2.049, 0.303, 19.697], [0.482, 0.431, 23.339], [5.737, 9.785, 23.76], [2.232, 4.534, 23.762], [2.248, 9.31, 18.314], [9.244, 2.944, 20.041], [7.485, 9.465, 21.941], [5.675, 8.175, 20.074], [0.64, 1.416, 16.18], [9.242, 7.618, 20.057], [5.727, 1.729, 23.711], [3.16, 8.611, 13.683], [2.23, 6.977, 23.7], [9.148, 3.887, 17.787], [5.732, 6.98, 23.702], [3.981, 5.684, 23.33], [0.36, 1.49, 19.687], [3.979, 4.211, 21.942], [9.23, 9.783, 23.763], [9.234, 1.727, 23.711], [5.82, 4.196, 18.561], [7.713, 5.252, 18.402], [5.636, 9.386, 18.157], [2.23, 1.724, 23.713], [7.38, 6.971, 19.539], [5.73, 4.539, 23.756], [4.02, 6.718, 19.585], [9.512, 4.82, 16.093], [2.224, 8.143, 20.074], [2.23, 3.094, 22.237], [0.482, 6.936, 21.747], [3.982, 6.937, 21.747], [2.235, 9.782, 23.758], [5.741, 2.884, 20.132], [9.235, 6.978, 23.704], [0.083, 5.276, 18.384], [2.282, 2.798, 20.038], [0.482, 1.684, 21.755], [6.236, 0.138, 16.68], [0.463, 2.618, 17.942], [9.23, 3.096, 22.236], [0.599, 6.786, 19.643], [3.979, 1.685, 21.755], [5.735, 8.348, 22.228], [2.401, 2.595, 15.77], [3.984, 0.432, 23.338], [3.987, 9.464, 21.944], [6.688, 2.149, 14.572], [7.566, 1.53, 19.659], [0.482, 4.211, 21.945], [4.22, 2.76, 18.101], [6.649, 9.193, 14.158], [1.032, 8.306, 13.568], [2.312, 4.106, 18.241], [9.411, 7.768, 14.974], [4.734, 1.752, 16.111], [3.384, 2.029, 11.209], [4.191, 5.334, 18.03], [7.054, 4.929, 13.969], [7.703, 0.358, 15.109], [1.175, 1.004, 14.289], [9.25, 1.688, 15.962], [3.955, 8.117, 18.027], [2.3, 5.622, 19.788], [4.864, 9.522, 12.976], [3.922, 6.596, 15.209], [7.586, 7.174, 13.613], [9.423, 3.842, 13.703]]}, "structure_after_r2SCAN": {"cell_angstrom": [10.5, 10.5, 29.0], "elements": "O O O Si O Si O Si O O O Si Si O Si O Si O O Si O O O Si Si O O O Si Si O Si O Si O Si O Si O Si O O Si O Si O O O O Si O O O O O O O O O O Si O Si O Si O O O O O Si O O O O O Hf O Hf Hf Hf Hf O O O O Hf O O Hf O O Hf O O Hf O O Hf O O O Hf O O O O Hf O Hf Hf O O O Hf O Hf O Hf O Hf O O Hf O O O O O O O O O O Hf Hf O Hf O Hf O O Hf O O O Y Y O Y O O O Y O O O O Y Tl Y Tl", "tags": "000101100101110000010110110111000110101010011011010010101100001101010001111121112211212122222212221121112121221222111212111222212112112122122112111111111111111111", "positions_angstrom": [[5.747, 2.725, 7.581], [1.735, 3.892, 5.612], [0.318, 4.396, 7.759], [6.476, 2.867, 9.013], [6.294, 5.914, 7.441], [4.933, 2.569, 11.531], [1.584, 3.868, 10.165], [0.259, 4.372, 6.132], [9.318, 0.576, 5.351], [3.912, 1.427, 13.933], [5.131, 6.697, 5.345], [10.083, 6.904, 11.007], [0.77, 4.948, 9.23], [0.683, 1.855, 11.539], [8.843, 1.992, 6.011], [10.344, 5.91, 5.728], [7.461, 5.685, 8.543], [9.013, 8.357, 5.991], [1.593, 8.544, 7.715], [6.685, 8.081, 10.593], [6.5, 4.325, 5.39], [5.399, 8.836, 9.858], [-0.049, 9.904, 12.292], [5.953, 2.95, 5.992], [1.544, 7.81, 9.147], [6.019, 7.723, 12.019], [3.918, 0.04, 8.578], [10.005, 5.485, 10.119], [2.497, 2.194, 14.039], [4.117, 8.929, 8.926], [9.634, 3.344, 5.521], [9.035, 6.769, 6.193], [1.346, 0.962, 8.383], [1.931, 2.854, 11.379], [5.828, 1.121, 11.662], [6.416, 5.857, 5.812], [0.155, 8.028, 9.926], [2.049, 9.017, 6.232], [7.205, 1.504, 9.518], [10.226, 0.905, 8.414], [7.076, 6.767, 9.706], [4.352, 7.884, 7.684], [3.193, 3.701, 6.34], [1.762, 6.21, 8.967], [6.172, 3.946, 14.047], [0.735, 9.336, 5.375], [2.858, 8.456, 9.868], [7.341, 3.047, 17.537], [9.304, 1.963, 7.58], [7.294, 0.68, 10.917], [8.743, 6.346, 7.765], [9.842, 10.011, 7.687], [2.138, 3.364, 12.929], [4.4, 3.028, 5.427], [8.661, 7.294, 11.65], [3.531, 5.275, 6.821], [5.438, 3.274, 10.166], [5.17, 3.634, 12.722], [7.236, 1.981, 5.676], [2.794, 10.474, 6.34], [9.833, 9.723, 6.087], [7.792, 6.409, 5.237], [10.056, 0.691, 11.492], [8.488, 1.165, 11.976], [3.943, 6.858, 6.448], [9.739, 0.672, 9.906], [7.516, 4.09, 8.86], [0.688, 6.727, 12.153], [2.828, 7.73, 5.634], [3.059, 2.506, 7.463], [2.815, 0.906, 7.692], [7.467, 9.578, 10.774], [9.177, 0.75, 19.101], [0.812, 10.954, 17.34], [5.753, 5.968, 19.428], [7.101, 8.362, 17.45], [0.501, 6.039, 22.858], [5.405, 4.159, 15.49], [3.968, 1.793, 19.195], [10.472, 6.886, 16.026], [2.252, 8.703, 21.754], [7.5, 6.04, 22.858], [3.834, 0.506, 17.461], [1.593, 6.779, 15.087], [7.502, 7.292, 21.275], [5.869, 0.709, 19.116], [9.25, 8.703, 21.757], [0.861, 8.213, 17.453], [7.499, 4.568, 21.471], [5.748, 3.452, 21.761], [0.5, 9.818, 21.471], [9.249, 4.892, 23.286], [7.502, 0.787, 22.864], [7.498, 2.041, 21.283], [2.202, 0.612, 19.46], [0.5, 0.786, 22.865], [5.755, 10.14, 23.286], [2.25, 4.89, 23.288], [2.284, 9.695, 17.996], [9.238, 3.282, 19.548], [7.503, 9.821, 21.467], [5.705, 8.51, 19.61], [0.6, 1.782, 15.945], [9.245, 7.961, 19.576], [5.745, 2.084, 23.237], [3.2, 8.826, 13.513], [2.249, 7.332, 23.226], [9.109, 4.165, 17.332], [5.75, 7.335, 23.228], [3.999, 6.039, 22.857], [0.404, 1.733, 19.19], [3.997, 4.566, 21.468], [9.248, 10.138, 23.289], [9.252, 2.082, 23.237], [5.809, 4.535, 17.98], [7.714, 5.575, 17.902], [5.652, 9.685, 17.758], [2.248, 2.08, 23.239], [7.391, 7.267, 19.061], [5.748, 4.894, 23.283], [4.024, 7.034, 19.114], [9.532, 5.094, 15.639], [2.253, 8.483, 19.636], [2.248, 3.449, 21.763], [0.5, 7.291, 21.273], [4.001, 7.292, 21.273], [2.253, 10.137, 23.284], [5.772, 3.257, 19.653], [9.253, 7.333, 23.23], [0.016, 5.705, 17.912], [2.292, 3.134, 19.568], [0.5, 2.039, 21.281], [6.351, 0.42, 16.318], [0.454, 3.076, 17.565], [9.248, 3.452, 21.762], [0.605, 7.161, 19.182], [3.997, 2.041, 21.281], [5.753, 8.703, 21.754], [2.385, 2.921, 15.54], [4.003, 0.787, 22.864], [4.005, 9.819, 21.47], [6.744, 2.421, 14.285], [7.565, 1.89, 19.212], [0.5, 4.566, 21.471], [4.217, 3.105, 17.692], [6.723, 9.441, 13.903], [1.109, 8.408, 13.395], [2.326, 4.428, 17.762], [9.564, 8.022, 14.698], [4.873, 1.989, 15.852], [3.393, 2.136, 11.158], [4.157, 5.705, 17.532], [7.141, 5.19, 13.725], [7.793, 0.653, 14.708], [1.28, 1.11, 14.193], [9.245, 2.095, 15.654], [3.956, 8.467, 17.596], [2.285, 5.971, 19.298], [4.912, 9.602, 12.723], [4.063, 6.818, 14.94], [7.646, 7.416, 13.555], [9.535, 4.214, 13.252]]}, "run_times": ["melt and quench of 2 cells with the learned potential PET-MAD, 64 runs (162 atoms): 1,993 to 5,493 s each on 4 vCPUs (AMD EPYC, Intel Xeon).", "r²SCAN relaxation, 126 runs (162 atoms): 98 to 1,571 s each on 16 vCPUs (AMD EPYC, Intel Xeon).", "HSE06 single point, 3 runs (162 atoms): 834 to 1,563 s each on 16 vCPUs (Intel Xeon)."]}